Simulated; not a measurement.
{"formula": "Mn2Si", "space_group": "Pnma", "property": "magnetic ground state among collinear orders", "method": {"name": "r²SCAN", "program": "dft", "known_error": "On metals of V to Ni other than oxides and halides in our tests, it told rightly whether a magnet has a net moment or is an antiferromagnet in 82 of 96, made strong magnets' net moments 14% too large on average, and gave moments to 13 of 22 that have no magnetic order. Its competing phases and elements may have used any of our builds. Put on one zero, their energies agreed within 0.13 meV per atom in nine of ten, but about one magnetic run in fifty ended in another state."}, "notes": ["The moments are spins alone, and a site's is that within a sphere whose radius is about 0.4 of its atom's shortest bond.", "A label such as Mn1 counts that element's sites, in the structure's order.", "Moments that are too large can reverse the polarisation's sign, as they do in iron.", "In our tests r²SCAN made most magnetic metals' net moments too large, a few by over half. A weak moment can be several times too large, and even a large one may not be real.", "r²SCAN's large moments on Mn made several metals' volumes over 5% too large in our tests."], "caution": "Some of these results are doubtful; see the notes after them.", "structure": {"cell": {"a": 5.061, "b": 3.921, "c": 7.485}, "sites": [["Mn", "4c", 0.0832, 0.25, 0.1885], ["Mn", "4c", 0.154, 0.25, 0.54], ["Si", "4c", 0.2038, 0.25, 0.8619]], "relaxed_in": "r²SCAN", "starting_structure": "a calculated one from the Open Quantum Materials Database"}, "values": {"magnetic_order": "ferromagnetic", "kind_of_order_is_decided_in_this_method": true, "net_moment_μB_per_formula_unit": 5.47, "magnetisation_T": 1.72, "site_moments_μB": {"Mn1": 3.03, "Mn2": 2.51, "Si": -0.15}, "spin_polarisation_at_fermi_level_percent": -35, "list_of_orders": [{"order": "parallel spins", "energy_meV_per_magnetic_atom": 0}, {"order": "spins opposed in none of the Mn2–Mn2 pairs at 2.58 Å, none of the Mn1–Mn2 pairs at 2.62 Å and all at 2.66 Å", "energy_meV_per_magnetic_atom": 59}, {"order": "spins opposed in none of the Mn2–Mn2 pairs at 2.58 Å, all of the Mn1–Mn2 pairs at 2.62 Å and none at 2.66 Å", "energy_meV_per_magnetic_atom": 73}, {"order": "spins opposed in all of the Mn2–Mn2 pairs at 2.58 Å, none of the Mn1–Mn2 pairs at 2.62 Å and all at 2.66 Å", "energy_meV_per_magnetic_atom": 115}]}, "ground_state": {"method": "r²SCAN", "program": "dft", "energy_above_hull_meV_per_atom": 78}, "notes_on_the_results": {"notes": ["By their coarse meshes of k-points, the list's energies can be several meV off.", "The polarisation is averaged over about 0.1 eV, and is negative since it favours the minority spin.", "This is the lowest state found from 67 collinear starts. The list's distances and energies, per Mn, are from rougher runs with fewer k-points, on one structure close to the final one. With the two compared states relaxed and with the full k-points, the best other state lies 10.9 meV per Mn higher. The list leaves out further states, from +137 up.", "The best other state has relaxed into a structure that differs from the ground state's by a strain of up to 6.9% and shifts of up to 0.41 Å. A start with parallel spins that is relaxed from there reaches no clearly lower form."]}}